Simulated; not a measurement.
{"formula": "C26H20Eu2N4O18", "space_group": "P-1", "property": "Bader charges", "method": {"name": "r²SCAN+rVV10, with Bader's analysis of the density", "program": "our DFT code", "known_error": "In our tests on over 100 crystals, our DFT code's and VASP's mean charges of an element differed by 0.01 e in the median, and by about 0.3 e at most, in perchlorates, where our DFT code's match a calculation with all the electrons."}, "notes": ["Sites are numbered by element in the order of the structure's list, and are given only where an element's atoms differ by 0.05 e or more.", "A Bader charge is not an oxidation state: in a salt it's usually smaller, and in an alloy it also counts how the atoms share the space.", "Our own script averages the atoms' charges, and gives any maximum of the density on a bond between two like atoms of a non-metal or metalloid to those atoms.", "The remaining notes are on the crystal's structure and ground state.", "r²SCAN puts Eu's filled 4f levels too high, which narrows the gap of a compound of divalent Eu or closes it, and its volume can be 5% too small. It also binds trivalent Eu too weakly, by about 0.6 eV for each Eu atom beyond its usual error, in our test against measurement.", "Beside the open 4f shell of trivalent Ce, Eu or Yb, the gap in r²SCAN+rVV10 usually opens at the 4f levels, and was 4 to 8 times too narrow in our tests on five oxides.", "r²SCAN+rVV10 can choose the wrong magnetic order, or give one to a crystal that really has none."], "caution": "The crystal's structure or ground state is in some doubt; see the notes after the results.", "structure": {"cell": {"a": 8.325, "b": 9.756, "c": 9.791, "alpha": 101.89, "beta": 108.85, "gamma": 101.69}, "sites": [["N", "2i", 0.1364, 0.3371, 0.0041], ["N", "2i", 0.2658, 0.0579, 0.3401], ["H", "2i", 0.058, 0.1265, 0.0139], ["H", "2i", 0.1422, 0.0218, 0.486], ["H", "2i", 0.2086, 0.5426, 0.9797], ["H", "2i", 0.2143, 0.646, 0.2186], ["H", "2i", 0.2643, 0.6065, 0.6912], ["H", "2i", 0.285, 0.7724, 0.7757], ["H", "2i", 0.3501, 0.8178, 0.0963], ["H", "2i", 0.377, 0.4665, 0.8196], ["H", "2i", 0.3793, 0.2056, 0.7539], ["H", "2i", 0.3832, 0.084, 0.1881], ["Eu", "2i", 0.092, 0.3494, 0.3286], ["C", "2i", 0.0738, 0.7215, 0.4275], ["C", "2i", 0.1346, 0.1952, 0.9695], ["C", "2i", 0.1687, 0.8199, 0.3607], ["C", "2i", 0.1876, 0.9686, 0.4037], ["C", "2i", 0.211, 0.9857, 0.8389], ["C", "2i", 0.2224, 0.1458, 0.8805], ["C", "2i", 0.2224, 0.4338, 0.9517], ["C", "2i", 0.2305, 0.7625, 0.2519], ["C", "2i", 0.3052, 0.8562, 0.1853], ["C", "2i", 0.3117, 0.3884, 0.8627], ["C", "2i", 0.3134, 0.2437, 0.8265], ["C", "2i", 0.3225, 0.0035, 0.2311], ["C", "2i", 0.4881, 0.5086, 0.5763], ["O", "2i", 0.0049, 0.7782, 0.5127], ["O", "2i", 0.0481, 0.3803, 0.0855], ["O", "2i", 0.0731, 0.8983, 0.835], ["O", "2i", 0.0671, 0.5886, 0.3928], ["O", "2i", 0.2237, 0.6677, 0.7576], ["O", "2i", 0.2887, 0.1986, 0.3832], ["O", "2i", 0.3309, 0.485, 0.5701], ["O", "2i", 0.3362, 0.9522, 0.8109], ["O", "2i", 0.3755, 0.4558, 0.307]], "relaxed_in": "r²SCAN+rVV10", "starting_structure": "a measured one from the Crystallography Open Database"}, "values": {"mean_charges_e": {"N": -0.72, "H": 0.24, "Eu": 2.22, "C": 0.55, "O": -1.14}, "charges_of_unlike_sites_e": {"H1": 0.17, "H2": 0.16, "H3": 0.16, "H4": 0.13, "H5": 0.63, "H6": 0.64, "H7": 0.11, "H8": 0.13, "H9": 0.1, "H10": 0.15, "C1": 1.77, "C2": 0.42, "C3": 0.01, "C4": 0.44, "C5": 1.78, "C6": 0.01, "C7": 0.43, "C8": -0.01, "C9": 0.03, "C10": 0.03, "C11": -0.01, "C12": 0.44, "C13": 1.75, "O1": -1.27, "O2": -0.68, "O3": -1.28, "O4": -1.29, "O5": -1.28, "O6": -0.68, "O7": -1.27, "O8": -1.25, "O9": -1.26}, "mean_basin_volumes_Å3": {"N": 9.3, "H": 4.9, "Eu": 14.7, "C": 9.1, "O": 15.7}}, "ground_state": {"method": "r²SCAN+rVV10", "program": "our DFT code", "energy_above_hull_meV_per_atom": 280, "magnetic_order": "ferromagnetic", "kind_of_order_is_decided_in_this_method": false}, "notes_on_the_results": {"notes": ["The basins leave out 3% of the cell, where the density is under 0.001 electrons per bohr³.", "The remaining notes are on the crystal's structure and ground state.", "Its Eu has a moment of about 6 μB, which marks it as trivalent, or nearly so. The real trivalent ion has no moment in its ground state, since its orbital moment, which is left out here, cancels its spin. r²SCAN+rVV10 also puts its one empty majority-spin 4f level at or just above the Fermi level, which closes any real gap or makes it far too narrow.", "The magnetic order is undecided, since the lowest states are too close to rank with confidence."]}, "run_times": {"this_property": ["Our DFT code, r²SCAN+rVV10 single point with Bader charges (70 atoms, 72 k-points, spin-polarised): 4.8 min on 16 vCPUs (AMD EPYC)."]}}